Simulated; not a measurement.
{"formula": "LaPdAu11", "space_group": "C2/m", "property": "electric field gradients and quadrupole couplings", "method": {"name": "r²SCAN", "program": "our DFT code", "known_error": "These runs use's own PAW data, which differ from the ground state's."}, "notes": ["The gradients are for atoms at rest. Vzz is the tensor's principal value of largest size. A coupling is the size of eQVzz/h, for the isotope's tabulated quadrupole moment Q (Stone, IAEA, INDC(NDS)-0833, 2021). A site's number counts its element's sites in the structure's order.", "Spin–orbit coupling is left out, which can move the gradients at and beside Au. In our tests it moved some heavy elements' by next to nothing, and Bi's in Bi₂Se₃ by over half."], "caution": "Some of these results are doubtful; see the notes after them.", "structure": {"cell": {"a": 5.605, "b": 13.551, "c": 7.065, "beta": 112.16}, "sites": [["La", "2a", 0, 0, 0], ["Pd", "2c", 0, 0, 0.5], ["Au", "2d", 0, 0.5, 0.5], ["Au", "4e", 0.25, 0.25, 0], ["Au", "8j", 0.1092, 0.3931, 0.2159], ["Au", "8j", 0.1607, 0.1704, 0.3516]], "relaxed_in": "r²SCAN", "starting_structure": "a calculated one from the Alexandria database"}, "values": {"sites": {"La": {"Vzz_1e21_V_per_m2": -1.95, "asymmetry": 0.78, "isotope": "139La", "quadrupole_coupling_size_MHz": 9.72, "highest_NQR_line_MHz": 1.95}, "Pd": {"Vzz_1e21_V_per_m2": 6.18, "asymmetry": 0.39, "isotope": "105Pd", "quadrupole_coupling_size_MHz": 98.6, "highest_NQR_line_MHz": 28.8}, "Au1": {"Vzz_1e21_V_per_m2": -20.4, "asymmetry": 0.79, "Vzz_axis": "at 41° to its shortest bond (to Au)", "isotope": "197Au", "quadrupole_coupling_size_MHz": 270, "highest_NQR_line_MHz": 148}, "Au2": {"Vzz_1e21_V_per_m2": -15.0, "asymmetry": 0.8, "Vzz_axis": "at 39° to its shortest bond (to Au)", "isotope": "197Au", "quadrupole_coupling_size_MHz": 198, "highest_NQR_line_MHz": 109}, "Au3": {"Vzz_1e21_V_per_m2": -22.9, "asymmetry": 0.19, "Vzz_axis": "at 31° to its shortest bond (to Au)", "isotope": "197Au", "quadrupole_coupling_size_MHz": 302, "highest_NQR_line_MHz": 152}, "Au4": {"Vzz_1e21_V_per_m2": 14.7, "asymmetry": 0.95, "Vzz_axis": "towards a neighbouring Au", "isotope": "197Au", "quadrupole_coupling_size_MHz": 195, "highest_NQR_line_MHz": 111}}}, "ground_state": {"method": "r²SCAN", "program": "our DFT code", "energy_above_hull_meV_per_atom": 13, "magnetic_order": "none"}, "notes_on_the_results": {"notes": ["By Löwdin's projections in our DFT code, Au1's d orbitals hold 9.72 electrons, and dxy + dx²−y² − (dxz + dyz)/2 − dz² is +0.03, with z along the axis of Vzz; Au2's d orbitals hold 9.73 electrons, and dxy + dx²−y² − (dxz + dyz)/2 − dz² is +0.03, with z along the axis of Vzz; Au3's d orbitals hold 9.73 electrons, and dxy + dx²−y² − (dxz + dyz)/2 − dz² is +0.03, with z along the axis of Vzz. These counts move charge from anions to cations, so they compare only between sites with like neighbours, and to about 0.03 electron. A positive imbalance makes Vzz more positive, but uneven p orbitals, which aren't counted, often outweigh it.", "The gradient at Pd is what is left of large parts that cancel. In our repeats of gradients over 0.3 × 10²¹ V/m² that passed our other checks, our DFT code's and VASP's sizes differed by over a quarter at 3 of 36 sites of Pd.", "The gradient at Au1, Au2, Au3 and Au4 is less sure than the known error says. Those of linear gold(I) were 11 to 38% too small, and those of square-planar gold(III) up to 1.9 mm/s off, most of all where the measured one is near zero.", "At La and Pd, a coarser mesh of k-points may change the gradient by up to a quarter, or by 0.04 × 10²¹ V/m² where it is small.", "Where the asymmetry is near 1, Vzz's sign and axis say little."]}, "run_times": {"this_property": ["Our DFT code, r²SCAN single point with electric field gradients (13 atoms, 864 k-points): 2.0 min on 16 vCPUs (Intel Xeon).", "Our DFT code, r²SCAN single point with electric field gradients on a coarser k-mesh as a check (13 atoms, 420 k-points): 35 s on 4 vCPUs (AMD EPYC).", "Our DFT code, r²SCAN single point (13 atoms, 420 k-points): 42 s on 16 vCPUs (Intel Xeon).", "Together these used 46 vCPU-minutes."]}}